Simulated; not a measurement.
{"what": "Modifying a surface, as before an etch: added F, on bare Ir(111)", "coverage": "12 F atoms in the cell, which is 15.7 per nm², or 1 for each (1×1) cell of the unreconstructed face", "series": "The coverage changes, through 1, 3, 4, 6, 9, 12 and 18 in the cell.", "method": "Plane-wave PAW DFT in our DFT code, with a smooth cutoff centred on 570 eV, a shifted 4×4 mesh, a dipole correction, and Gaussian smearing of 0.2 eV, extrapolated to zero. Slabs and gases were relaxed in r²SCAN+rVV10. RPBE and rev-vdW-DF2 are single points on the r²SCAN+rVV10 structures and lattice, and of those only rev-vdW-DF2 has dispersion. The cell keeps the untreated lattice, so a modified layer can be strained. Energies have no zero-point, thermal or spin–orbit terms, and none is a barrier. Each slab's energy had a search for lower electronic states, spin-polarised ones included. Each gas is the lowest of a few shapes, in each functional's own lowest spin, which needn't be the measured ground state.", "starting_surface": "Ir₆₀, over 76.4 Å². The slab was cut from the bulk crystal, with 5 atomic layers. The lowest 2 are held at the bulk's places.", "search": "Basin hopping with short anneals, on the learned potentials PET-MAD-XS and PET-MAD-S (1.6), which have no spin, tried 25,246 structures, with the added atoms on the surface, in its bonds and beneath it. The lowest structures on like materials and with other added elements were also tried here, first on a learned potential. The surface's own atoms could move, but none was added or lost. A structure didn't count if a molecule had come off, if two like added atoms had bonded, if one lay among the held atoms, or if it stood over 6 Å above the starting top. DFT calculated 16 of them and relaxed 2, with PET-MAD-S choosing the optimiser's steps. DFT ranked them without spin, apart from the few that had a search for lower states, and then tried 3 of the others again with spin. The lowest in this cell needn't be the real surface's form, nor one that it can reach.", "known_errors": "This kind's check against measurements passed for structures, and missed for energies and levels. In r²SCAN+rVV10, 25 bond lengths of adatoms on metals, Si and Ge were off by a mean 1.3% (0.03 Å), and the commonest site was right in all 30 layers, though for I on Ni(100) the lowest structure was a rebuilt one, and not the measured overlayer. It overbound H, O, Cl and I on metals by a mean 12% of the bond to the free atom (0.41 eV in 14 cases, against a mark of 8%), and by 28% in the four with a halogen. On those 14, rev-vdW-DF2 erred by 12% and RPBE by 5%. They take the lowest calculated coverage, which can be below the measured one. In r²SCAN+rVV10, eight changes of a work function, ionisation energy or electron affinity were off by a mean 38% (0.51 eV, against a mark of 25%), and 11 of 12 measured signs were right. The largest error was 87% (2.6 eV), for O on diamond, where the search found a rebuilt layer that the real surface needn't have. Against nine measured enthalpies of reactions among main-group gases, the bare electronic energies were off by a mean 2% (0.16 eV) in r²SCAN+rVV10, 8% in RPBE, 5% in rev-vdW-DF2 and 2% in HSE06. Against four of tungsten's fluorides, which also lack spin–orbit coupling, r²SCAN+rVV10 overbound by a mean 7% (0.9 eV). Removal energies haven't been checked against measurements, and aren't etch rates. They can jump by several eV between coverages, with how well the hole heals. Of about 1,600 whose remaining atoms another calculation also reached, a fifth were over 10% lower with the rest in its lowest known form. RPBE's removal energies can be far below the others'. In one test each on Si, TiN and HfO₂, relaxing the slabs in RPBE at its own volume raised them by 1, 5 and 19% (up to 0.65 eV), which closed under a fifth of that difference. A second search, twice as hard and from another seed, ended over 0.05 eV a cell above or below the first in 3 of 78 plain overlayers, and in 33 of 76 rebuilt layers. Those 33 differed by a median 3% of the mean reaction energy (0.04 eV), and four by over 10%. On the same structures and one k-point, VASP differed from our DFT code by a mean 0.7% in both 173 reaction energies (0.01 eV) and 100 removal energies (0.03 eV).", "lowest_structure_in_r²SCAN+rVV10": "The added atoms lie on the surface, and break none of its back bonds.", "reaction_energies_eV (negative is downhill)": [{"reaction": "1/2 F₂(g) → F(surface)", "mean_from_the_starting_surface": {"r²SCAN+rVV10": -2.62, "RPBE": -2.03, "rev-vdW-DF2": -2.4}, "methods_on_its_sign": "they agree", "mean_from_9_to_12_in_the_cell": {"r²SCAN+rVV10": -2.63, "RPBE": -1.96, "rev-vdW-DF2": -2.41}}, {"reaction": "F(g) → F(surface)", "mean_from_the_starting_surface": {"r²SCAN+rVV10": -3.48, "RPBE": -3.0, "rev-vdW-DF2": -3.58}, "methods_on_its_sign": "they agree"}, {"reaction": "HF(g) → F(surface) + 1/2 H₂(g)", "mean_from_the_starting_surface": {"r²SCAN+rVV10": 0.19, "RPBE": 0.67, "rev-vdW-DF2": 0.31}, "methods_on_its_sign": "they agree"}], "taking_off_an_atom": {"about": "The energy to take one atom of the surface into the gas, alone or with ligands from within 5 Å. PET-MAD-S ranked up to 12 unlike atoms that have enough within that reach, mostly with only their own and the nearest others, and DFT relaxed what the easiest of those left behind. That had no further search, so each value is an upper bound on its reaction's energy in this cell. A lone atom was taken from a modified site. Bonds and moves are net changes, since a like atom can drop into the hole. Only these products were tried.", "from_this_surface": [{"leaves_as": "IrF(g)", "its_unpaired_electrons_in_r²SCAN+rVV10": 2, "energy_eV": {"r²SCAN+rVV10": 7.48, "RPBE": 5.51, "rev-vdW-DF2": 7.27}, "methods_on_the_sign": "they agree", "bonds_cut": {"Ir–Ir": 9}, "its_ligands": "It had 1 of its 1 ligand already.", "atoms_tried": 1, "largest_move_of_the_rest_Å": 0.13}, {"leaves_as": "IrF₄(g)", "its_unpaired_electrons_in_r²SCAN+rVV10": 3, "energy_eV": {"r²SCAN+rVV10": 4.42, "RPBE": 1.6, "rev-vdW-DF2": 4.01}, "methods_on_the_sign": "they agree", "bonds_cut": {"Ir–Ir": 9, "Ir–F": 3}, "net_bonds_gained_by_the_rest": {"Ir–F": 2}, "its_ligands": "It had 1 of its 4 ligands, and took 3 from other atoms.", "atoms_tried": 1, "largest_move_of_the_rest_Å": 1.5}, {"leaves_as": "IrF₆(g)", "its_unpaired_electrons_in_r²SCAN+rVV10": 3, "energy_eV": {"r²SCAN+rVV10": 6.04, "RPBE": 2.54, "rev-vdW-DF2": 5.27}, "methods_on_the_sign": "they agree", "bonds_cut": {"Ir–Ir": 9, "Ir–F": 5}, "its_ligands": "It had 1 of its 6 ligands, and took 5 from other atoms.", "atoms_tried": 1, "largest_move_of_the_rest_Å": 0.45}], "from_the_starting_surface": [{"leaves_as": "Ir(g)", "its_unpaired_electrons_in_r²SCAN+rVV10": 3, "energy_eV": {"r²SCAN+rVV10": 9.39, "RPBE": 8.04, "rev-vdW-DF2": 9.35}, "methods_on_the_sign": "they agree", "bonds_cut": {"Ir–Ir": 9}, "atoms_tried": 1, "largest_move_of_the_rest_Å": 0.05}]}, "the_modified_layer": {"about": "All in r²SCAN+rVV10, as means over each group. For the surface's own atoms, two numbers are the values before and after the modification. Bonds are judged by distance. A back bond joins two of the starting surface's atoms, other than H and terminal groups, and counts as broken once it's 25% longer or another atom has gone into it. ICOHP (more negative for a stronger covalent bond, and not a bond energy) and the bond order ICOBI come from our DFT code's own, still provisional projection, and compare only between bonds of the same elements. Bader's charges are left out where their basins are in doubt. Löwdin's depend on the projection, and show only trends.", "added_atoms": [{"atoms": "12 F, bonded to 1 Ir", "height_over_those_Å": 1.87, "Bader_charge_e": -0.45, "Löwdin_charge_e": -0.36, "F–Ir": {"length_Å": 1.872, "ICOHP_eV": -4.56, "ICOBI": 0.51}}], "lowest_and_highest_added_atom_over_the_starting_top_Å": [1.86, 1.86], "mean_distance_to_the_nearest_like_added_atom_Å": {"F": 2.71}, "the_surface's_atoms": [{"atoms": "12 Ir, bonded to 1 F of the added atoms", "rise_Å": -0.01, "Bader_charge_e": [-0.07, 0.46], "change_of_Löwdin_charge_e": 0.41, "back_bonds_an_atom": {"before": 9.0, "kept": 9.0}, "kept_back_bonds": {"to": "Ir", "length_Å": [2.699, 2.689], "ICOHP_eV": [-1.53, -1.46], "ICOBI": [0.277, 0.249]}}], "broken_back_bonds_in_the_cell": 0}, "levels_eV": {"work_function_before_and_after": {"r²SCAN+rVV10": [5.65, 8.9], "RPBE": [5.36, 8.29], "rev-vdW-DF2": [5.77, 8.67]}, "its_change": {"r²SCAN+rVV10": 3.25, "RPBE": 2.93, "rev-vdW-DF2": 2.91}}, "other_structures": {"others_that_r²SCAN+rVV10_relaxed_to_within_0.01_to_0.2_eV_a_cell": 0, "some_with_other_sites_or_bonds (which needn't be the next lowest)": [{"r²SCAN+rVV10_energy_above_this_one_eV_a_cell": 0.61, "added_atoms": "12 F bonded to 1 Ir. Broken bonds of the surface's own: 34. New ones: 34."}]}, "structure": {"about": "Relaxed in r²SCAN+rVV10, in Cartesian Å, and without its 36 deepest atoms.", "cell": [[9.391, 0.0, 0.0], [-4.695, 8.133, 0.0], [0.0, 0.0, 28.0]], "added": ["F -3.13 5.42 12.66", "F 3.91 1.36 12.66", "F 6.26 0.00 12.66", "F 6.26 2.71 12.66", "F -0.78 6.78 12.66", "F -0.78 1.36 12.66", "F 1.57 0.00 12.66", "F 3.91 4.07 12.66", "F -0.78 4.07 12.66", "F 1.57 5.42 12.66", "F 1.57 2.71 12.66", "F 3.91 6.78 12.66"], "others": ["Ir 6.26 5.42 10.79", "Ir -3.13 8.13 10.79", "Ir 8.61 1.36 10.79", "Ir -0.78 4.07 10.79", "Ir -0.78 6.78 10.79", "Ir 1.56 2.71 10.79", "Ir 1.56 5.42 10.79", "Ir 1.56 8.13 10.79", "Ir 3.91 1.36 10.79", "Ir 3.91 4.07 10.79", "Ir 3.91 6.78 10.79", "Ir 6.26 2.71 10.79", "Ir 5.48 6.78 8.66", "Ir 0.78 1.36 8.66", "Ir 7.83 2.71 8.66", "Ir -1.57 5.42 8.66", "Ir 3.13 0.00 8.66", "Ir 0.78 4.07 8.66", "Ir 0.78 6.78 8.66", "Ir 5.48 1.36 8.66", "Ir 3.13 2.71 8.66", "Ir 3.13 5.42 8.66", "Ir 7.83 0.00 8.66", "Ir 5.48 4.07 8.66"]}, "run_times": ["r²SCAN+rVV10 relaxation of the starting surface in our DFT code, with other functionals' single points (60 atoms): 1,848 s on 16 vCPUs (AMD EPYC).", "r²SCAN+rVV10 relaxations of a gas in our DFT code, with other functionals' single points, 8 runs (1 to 7 atoms): 29 to 2,480 s each on 8 vCPUs (AMD EPYC, Intel Xeon).", "relaxations with the treatment undone, on the learned potential PET-MAD-S (1.6): 19 s on 32 vCPUs (AMD EPYC).", "r²SCAN+rVV10 relaxations of the surfaces that products leave behind, in our DFT code, with other functionals' single points, 2 runs (59 to 67 atoms): 1,747 to 8,955 s each on 32 vCPUs (Intel Xeon).", "basin hopping on the learned potentials PET-MAD-XS and PET-MAD-S (1.6), 2 runs (72 atoms): 1,696 to 1,800 s each on 16 vCPUs (AMD EPYC, Intel Xeon).", "r²SCAN+rVV10 relaxations of a coverage's candidates in our DFT code, with other functionals' single points, 2 runs (72 atoms): 1,821 to 2,193 s each on 32 vCPUs (AMD EPYC, Intel Xeon).", "relaxations with a learned potential, and not DFT, 3 runs (72 atoms): 1 s each on one shared H100."]}